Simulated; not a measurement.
{"formula": "La2Au2Sn", "space_group": "Immm", "property": "optical response and colour of a metal", "method": {"name": "r²SCAN", "program": "dft", "known_error": "In our tests on 21 metals, its reflectance near 633 nm missed the measured one by 4 percentage points in the median, but by 19 to 28 in copper, TiN and AuAl₂, and in an earlier test by 38 in VN."}, "notes": ["The spectrum is that of independent particles, without local fields or spin–orbit coupling. The free electrons' damping isn't calculated, but taken as 0.1 eV. The transitions between bands are smeared by 0.1 eV, and their lifetimes, which would smooth peaks and dips, are left out.", "A reflectance is a flat surface's at normal incidence, and the colour is that of its mirror reflection in daylight. They and ε are means over polarisations. The film is free-standing and has that mean ε, and the sunlight is AM1.5G. The sphere is far smaller than the wavelength, and a value for a range is a mean over photon energy.", "r²SCAN puts the filled d bands of Au too high, so any transitions from them begin too low, in a true metal by some tenths of an eV. r²SCAN misplaces the f levels of La, so the transitions from or to them are unreliable.", "The lowest plasmon is taken as the first energy at which ε₁ rises through zero with an ε₂ under 2, or under 5 if that zero is sharp. The strongest peak of energy loss can lie far higher. Over 8 eV ε₁ often grazes zero, so the plasmon can be many eV wide, and another zero could have counted. Its energy hasn't been tested against measurement."], "values": {"unscreened_plasma_energy_of_free_electrons_eV": 3.85, "least_unscreened_plasma_energy_over_polarisations_eV": 3.38, "polarisation_of_plasmon_and_onset": "along a", "lowest_plasmon_eV": 12.26, "interband_onset_eV": null, "reflectance_percent": {"450 nm": 48, "550 nm": 52, "633 nm": 55, "650 nm": 58}, "permittivity_at_633_nm": {"ε1": -4.8, "ε2": 14}, "interband_ε2": {"0.5 eV": 76, "0.75 eV": 40, "1 eV": 23, "1.25 eV": 23, "1.5 eV": 23, "2 eV": 14, "3 eV": 9.0, "5 eV": 9.4}, "plasmonic_quality_−ε1/ε2_at_633_nm": 0.34, "colour_CIELAB": {"L*": 77, "a*": 1, "b*": 4, "C*": 4}, "sunlight_absorbed_by_an_opaque_piece_percent": 42, "daylight_through_a_10_nm_film_percent": 32, "width_of_hyperbolic_range_eV": 0.0, "absorption_of_a_small_sphere_in_water_um2_per_um3": {"400 to 700 nm": 21, "700 to 1350 nm": 5.9}, "mean_interband_ε2_from_800_to_2500_nm": 32}, "structure": {"cell": {"a": 4.561, "b": 6.563, "c": 8.839}, "sites": [["La", "4i", 0, 0, 0.2942], ["Au", "4g", 0, 0.2858, 0], ["Sn", "2b", 0, 0.5, 0.5]], "relaxed_in": "r²SCAN", "starting_structure": "a calculated one from the Alexandria database"}, "ground_state": {"method": "r²SCAN", "program": "dft", "energy_above_hull_meV_per_atom": 52, "magnetic_order": "none"}, "notes_on_the_results": {"notes": ["The free electrons' plasma energy is 3.85 eV (4.1 along a, 4.0 along b and 3.4 along c). The plasmon is given for light polarised along a, where the crystal conducts best. That polarisation's ε₁ first rises through zero at 3.10 eV, but with an ε₂ of 7.7 that is too damped to count as a plasmon. The lowest zero that is sharp, or has little loss, is the plasmon at 12.26 eV.", "Up to 8 eV, the mean ε₂ of the transitions between bands has a local peak of 10 at 5.1 eV. For light polarised along a, the ε₂ of the transitions between bands is already over 1 at 0.3 eV, the lowest energy that is looked at, so no onset is given. A clear window, in which it stays under 1 just above the plasmon, is looked for only where the plasmon lies under 5 eV.", "At 633 nm, by axis, ε is −6.5 + 14i along a, −6.7 + 17i along b and −1.2 + 11i along c. Depending on the polarisation, it reflects 59% along a, 60% along b and 46% along c, a contrast of 14 points.", "The absorption of a small sphere of it in water has no strong, clear peak between 0.5 and 5 eV, but rises to 49 μm² per μm³ by 5 eV. The sphere's plasmon needs ε₁ near −3.5 and a small ε₂.", "From 2.02 eV to 5.22 eV, ε₁ is negative for one polarisation and positive for another, and that is the widest of several such stretches. But to count as hyperbolic it has to be larger in size than ε₂ in both, and no such range is 0.05 eV wide. Within that stretch it comes nearest at 4.00 eV, where ε is 1.3 + 9.3i along a, −2.8 + 6.4i along b and 3.7 + 6.2i along c.", "The remaining notes are on the crystal's structure and ground state.", "Another structure of this formula, one built by analogy in space group P4/mbm, lies 44 meV per atom below the crystal."]}, "run_times": {"this_property": ["r²SCAN single point with independent-particle optics (5 atoms, 576 k-points, 288-point k-mesh for the optics, 99 bands, k·p interpolation between the k-points): 3.0 min on 4 vCPUs (Intel Xeon)."]}}